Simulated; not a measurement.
{"formula": "Ca2Ag2Au15", "space_group": "R-3m", "property": "optical response and colour of a metal", "method": {"name": "r²SCAN", "program": "dft", "known_error": "In our tests on 21 metals, its reflectance near 633 nm missed the measured one by 4 percentage points in the median, but by 19 to 28 in copper, TiN and AuAl₂, and in an earlier test by 38 in VN."}, "notes": ["The spectrum is that of independent particles, without local fields or spin–orbit coupling. The free electrons' damping isn't calculated, but taken as 0.1 eV. The transitions between bands are smeared by 0.1 eV, and their lifetimes, which would smooth peaks and dips, are left out.", "A reflectance is a flat surface's at normal incidence, and the colour is that of its mirror reflection in daylight. They and ε are means over polarisations. The film is free-standing and has that mean ε, and the sunlight is AM1.5G. The sphere is far smaller than the wavelength, and a value for a range is a mean over photon energy.", "r²SCAN puts the filled d bands of Au too high, so any transitions from them begin too low, in a true metal by some tenths of an eV.", "The lowest plasmon is taken as the first energy at which ε₁ rises through zero with an ε₂ under 2, or under 5 if that zero is sharp."], "values": {"unscreened_plasma_energy_of_free_electrons_eV": 5.22, "least_unscreened_plasma_energy_over_polarisations_eV": 4.76, "polarisation_of_plasmon_and_onset": "along c", "lowest_plasmon_eV": null, "interband_onset_eV": null, "reflectance_percent": {"450 nm": 45, "550 nm": 60, "633 nm": 78, "650 nm": 80}, "permittivity_at_633_nm": {"ε1": -13, "ε2": 7.3}, "interband_ε2": {"0.5 eV": 96, "0.75 eV": 29, "1 eV": 21, "1.25 eV": 16, "1.5 eV": 19, "2 eV": 6.5, "3 eV": 7.7, "5 eV": 4.9}, "plasmonic_quality_−ε1/ε2_at_633_nm": 1.7, "colour_CIELAB": {"L*": 83, "a*": 8, "b*": 17, "C*": 18}, "sunlight_absorbed_by_an_opaque_piece_percent": 29, "daylight_through_a_10_nm_film_percent": 47, "width_of_hyperbolic_range_eV": 0.0, "absorption_of_a_small_sphere_in_water_um2_per_um3": {"400 to 700 nm": 30, "700 to 1350 nm": 3.6}, "mean_interband_ε2_from_800_to_2500_nm": 28}, "structure": {"cell": {"a": 9.545, "c": 14.143}, "sites": [["Ca", "6c", 0, 0, 0.3445], ["Ag", "6c", 0, 0, 0.0979], ["Au", "9d", 0.5, 0, 0.5], ["Au", "18f", 0.3079, 0, 0], ["Au", "18h", 0.1643, 0.8357, 0.4859]], "relaxed_in": "r²SCAN", "starting_structure": "a calculated one from the Alexandria database"}, "ground_state": {"method": "r²SCAN", "program": "dft", "energy_above_hull_meV_per_atom": 27, "magnetic_order": "none"}, "notes_on_the_results": {"notes": ["The free electrons' plasma energy is 5.22 eV (4.8 across c and 6.0 along c). The plasmon is given for light polarised along c, where the crystal conducts best. That polarisation's ε₁ first rises through zero at 6.30 eV, but with an ε₂ of 2.7 that is too damped to count as a plasmon. With such a loss a zero counts only if its width is under a fifth of its energy, and this one's width is 2.99 eV. That polarisation has no plasmon up to 22 eV.", "Up to 8 eV, the mean ε₂ of the transitions between bands has a local peak of 8.1 at 3.2 eV. For light polarised along c, the ε₂ of the transitions between bands is already over 1 at 0.3 eV, the lowest energy that is looked at, so no onset is given.", "At 633 nm, by axis, ε is −13 + 9.2i across c and −13 + 3.5i along c. Depending on the polarisation, it reflects 74% across c and 87% along c, a contrast of 13 points.", "The absorption of a small sphere of it in water has no strong, clear peak between 0.5 and 5 eV, but rises to 90 μm² per μm³ by 5 eV. The sphere's plasmon needs ε₁ near −3.5 and a small ε₂.", "From 6.31 eV to 6.41 eV, ε₁ is negative for one polarisation and positive for another. But to count as hyperbolic it has to be larger in size than ε₂ in both, and no such range is 0.05 eV wide. Within that stretch it comes nearest at 6.36 eV, where ε is −0.10 + 2.7i across c and 0.10 + 2.7i along c."]}, "run_times": {"this_property": ["r²SCAN single point with independent-particle optics (19 atoms, 175 k-points, 290 bands, k·p interpolation between the k-points): 7.8 min on 4 vCPUs (Intel Xeon)."]}}